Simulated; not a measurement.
{"formula": "Mg2Zn3Ga8", "space_group": "C2/m", "property": "orbital make-up of the electronic states", "method": {"name": "r²SCAN, with Löwdin's projections of the states", "program": "our DFT code", "known_error": "In our tests on 61 crystals, our DFT code and VASP agreed within 0.05 eV on a centre and 1 point on a share nine times in ten, but another choice of orbitals often changes a share by 10 to 60% of itself, and typically moves a centre by 0.1 eV, or by 0.3 for an early metal's d and 0.7 for a metal's p."}, "notes": ["Our DFT code projects the states on free atoms' orbitals, made orthogonal by Löwdin's method, and our own script averages over energy, so counts and shares are approximate.", "A shell's centre is the mean energy of the middle 80% of its filled states, over all its element's atoms, and its marks are the means around their 10% and 90% points. Its count includes its share of the bonds, so a formally empty shell has one too.", "In our tests against measurement (in arXiv:1505.05245 and arXiv:2007.11150), r²SCAN put the d states of Zn and Cd 1.6 to 3.2 eV too high.", "Energies are from the Fermi level, and states are counted down to −17 eV. A shell may have gaps between its marks, so its centre is a mean and needn't be a level. Weight in a distant band can pull a mark far out, and the centre too.", "Densities of states are of both spins, and are converged to about 5%, except beside narrow peaks and in dips. Those at the Fermi level are averaged over about 0.1 eV, so beside a steep edge they take in its tail.", "The rest of the states lies in shells that aren't named, such as most elements' outer s, or in no orbital, as between the atoms. Most metals' empty p shells aren't projected on, so their neighbours' counts and shares take in part of that weight."], "structure": {"cell": {"a": 8.445, "b": 8.765, "c": 7.267, "beta": 117.04}, "sites": [["Mg", "4i", 0.2848, 0, 0.8211], ["Zn", "2a", 0, 0, 0], ["Zn", "4h", 0, 0.2256, 0.5], ["Ga", "4i", 0.1487, 0, 0.391], ["Ga", "4i", 0.4062, 0, 0.2965], ["Ga", "8j", 0.0816, 0.2527, 0.8847]], "relaxed_in": "r²SCAN", "starting_structure": "a calculated one from the Alexandria database"}, "values": {"filled_shells": {"Zn 3d": {"electrons_per_atom": 9.9, "centre_eV": -7.91, "lower_mark_eV": -8.3, "upper_mark_eV": -7.6}, "Ga 4s": {"electrons_per_atom": 1.2, "centre_eV": -6.55, "lower_mark_eV": -10.1, "upper_mark_eV": -1.9}, "Ga 4p": {"electrons_per_atom": 2.5, "centre_eV": -3.66, "lower_mark_eV": -8.4, "upper_mark_eV": -0.7}}, "states_at_the_fermi_level_per_eV_per_atom": 0.25, "mean_states_per_eV_per_atom_in_ranges_from_the_fermi_level": {"−1.5 to 0 eV": 0.31, "−0.3 to 0 eV": 0.27, "0 to 0.3 eV": 0.24, "0 to 1.5 eV": 0.33}, "shares_at_the_fermi_level_percent": {"Ga 4p": 68, "Ga 4s": 14, "Zn 3d": 1, "the rest": 18}, "states_at_the_fermi_level_per_eV_per_atom_of_its_element": {"Zn 3d": 0.01, "Ga 4s": 0.055, "Ga 4p": 0.27}}, "ground_state": {"method": "r²SCAN", "program": "our DFT code", "energy_above_hull_meV_per_atom": 81, "magnetic_order": "none"}, "notes_on_the_results": {"notes": ["Within 1.5 eV of the Fermi level the density of states, per eV and atom and averaged over about 0.1 eV, is highest (0.42) at +1.15 eV. Within 1.5 eV of the Fermi level it is lowest (0.24) at +0.05 eV."]}, "run_times": {"this_property": ["Our DFT code, r²SCAN single point with density of states (13 atoms, 6×6×6 k-mesh, 1,440-point k-mesh for the density of states): 40 s on 16 vCPUs (AMD EPYC)."]}}